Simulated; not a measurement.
{"material": "amorphous Ge₅₀Se₂₉Te₂₁", "nominal_atomic_percent": {"Ge": 50.0, "Se": 29.0, "Te": 21.0}, "how_its_cells_were_made": "A learned potential (a NEP) cooled 6 melts of about 100 atoms (starting temperature 1200 K) at 0.7 K/ps, under 0.3 GPa, and another, PET-MAD, annealed them. VASP, in r²SCAN+rVV10 without spin, then relaxed each glass's atoms and volume at 0 K. The melts were cooled under a load, which was chosen to bring six trial glasses near their measured densities. So fast a quench leaves more disorder than a real glass has, and the composition may really crystallise or unmix.", "cells": 6, "density": {"method": "The volume that VASP's r²SCAN+rVV10 gave after the learned potential's quench.", "known_error": "It was about 4% under the measured density in 32 chalcogenide glasses and films.", "g_per_cm3": 5.11}, "thermal_conductivity": {"method": "Calculated by the harmonic theory of Allen and Feldman, in r²SCAN+rVV10 without spin, by our plane-wave PAW DFT code. That relaxed each cell's atoms again at its volume, to 0.003 eV/Å, and found its force constants by perturbation theory, at 300 eV and Γ. They were interpolated to 4×4×4 wavevectors. The long-ranged forces of the Born charges are left out in every cell, where the filled and empty levels at that k-point, which may be a defect's, lie within 0.5 eV, and the levels there are smeared by 0.05 eV. A mode's diffusivity sums its couplings to the others by the heat flux, and we gave that sum's delta function a Gaussian's standard deviation of 0.37 to 0.38 meV, which is four spacings of the lower half of the modes. The modes have Bose–Einstein statistics, and the structure is frozen at every temperature. Anharmonicity, the long free paths of sound waves, any electrons' heat and a film's interfaces are left out.", "known_error": "It usually reads low, and it failed its check on changes. For about 35 chalcogenide glasses and films at room temperature, it gave a median of about 0.75 of the measured value, and 0.6 to 1.15 for eight in ten. Most bulk selenides read about 0.7, as did Ge₂Sb₂Te₅, the best-measured film, while one laboratory's films and two Te-rich glasses mostly read high. It followed the changes among bulk Ge–Ga–Se glasses, but among like tellurides it did worse than assuming none. Other temperatures are unchecked, and many such glasses soften or crystallise below 600 K.", "numerical_tests": "In tests on about ten chalcogenide cells, another k-point moved the value at 300 K by up to 4%, and the recommended 500 eV by about 1% at most. Leaving out the Born charges' forces lowered it by 2 to 6%. VASP's force constants, with our own sum, gave 7% more in one cell. Twice the atoms moved GeSe₂'s by −1 ± 3%.", "at_300_k_w_per_m_k": 0.185, "its_standard_error_over_the_cells": 0.005, "by_cell_at_300_k_w_per_m_k": {"1": 0.2, "2": 0.175, "3": 0.191, "4": 0.192, "5": 0.166, "6": 0.189}, "thermal_diffusivity_at_300_k_mm2_per_s": 0.13, "by_temperature_w_per_m_k": {"100 K": 0.168, "150 K": 0.178, "200 K": 0.182, "250 K": 0.184, "300 K": 0.185, "400 K": 0.187, "500 K": 0.187, "600 K": 0.187}}, "minimum_thermal_conductivity": {"method": "Cahill and Pohl's formula, for comparison, with the speeds of sound from Voigt's averages of VASP's r²SCAN+rVV10 elastic constants. For those a learned potential proposed how the ions follow a strain.", "known_error": "It reads high. For about 35 chalcogenides, the value at 300 K was a median 1.3 times the measured one, and 1.1 to 2.1 for eight in ten. Such cells' Young's moduli average about 14% under the measured ones, so the speeds are probably a little low.", "longitudinal_and_transverse_speeds_km_per_s": [2.71, 1.5], "at_300_k_w_per_m_k": 0.34, "at_high_temperature_w_per_m_k": 0.34}, "thermodynamics": {"method": "Our harmonic sums over the same r²SCAN+rVV10 modes of our DFT code, at constant volume.", "known_error": "They weren't checked against measurements. They leave out anharmonicity, expansion, the glass transition and the configurational entropy.", "heat_capacity_j_per_g_k": {"100 K": 0.213, "150 K": 0.249, "200 K": 0.265, "250 K": 0.273, "300 K": 0.278, "400 K": 0.283, "500 K": 0.286, "600 K": 0.287}, "vibrational_entropy_at_300_k_j_per_k_and_mole_of_atoms": 42.3, "zero_point_energy_mev_per_atom": 24.1}, "vibrations": {"method": "Our sums over the same harmonic r²SCAN+rVV10 modes and Allen–Feldman diffusivities of our DFT code, with the cells pooled. A participation ratio is 1 where all atoms share a mode's energy equally.", "known_error": "They weren't checked against measurements. In four cells of various glasses, VASP's wavenumbers agreed within about 5 cm⁻¹ (root mean square). So small a cell describes the lowest band poorly, and overstates a localised mode's participation ratio.", "columns": ["per cent of the modes", "their mean diffusivity in mm²/s", "per cent of the conductivity at 300 K", "their mean participation ratio at Γ"], "by_wavenumber_per_cm": {"0 to 20": [1.5, 0.647, 8.0, 0.29], "20 to 40": [7.6, 0.338, 20.4, 0.45], "40 to 60": [11.2, 0.25, 22.3, 0.48], "60 to 80": [13.0, 0.186, 19.2, 0.49], "80 to 100": [11.3, 0.139, 12.3, 0.46], "100 to 120": [7.4, 0.086, 4.9, 0.34], "120 to 140": [5.4, 0.06, 2.5, 0.24], "140 to 160": [6.4, 0.052, 2.6, 0.22], "160 to 180": [7.3, 0.042, 2.4, 0.22], "180 to 200": [6.8, 0.038, 1.9, 0.21], "200 to 220": [7.3, 0.035, 1.9, 0.19], "220 to 240": [5.7, 0.021, 0.9, 0.12], "240 to 260": [4.3, 0.016, 0.5, 0.1], "260 to 280": [3.2, 0.011, 0.2, 0.07], "280 to 300": [1.4, 0.004, 0.0, 0.04], "300 to 320": [0.3, 0.0, 0.0, 0.03]}}, "run_times": ["r²SCAN+rVV10 relaxation, perturbation theory and Allen–Feldman sums in our DFT code, 6 runs (100 atoms): 820 to 1,024 s each on 16 vCPUs (AMD EPYC)."]}